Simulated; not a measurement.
{"formula": "BaZnOSe", "space_group": "Cmcm", "property": "band gap", "method": {"name": "HSE06, without phonons or spin–orbit coupling, but for the values that name the coupling", "program": "dft", "known_error": "In our tests on 150 semiconductors to which it gave 1 to 4 eV, HSE06 missed the measured gap by 0.3 eV on average, and was up to about 1 eV too narrow in ionic ones."}, "values": {"band_gap_eV": 3.01, "gap_type": "direct", "valence_top_at": "Γ", "conduction_bottom_at": "Γ", "least_direct_gap_eV": 3.01, "band_gap_with_spin_orbit_eV": 2.98}, "structure": {"cell": {"a": 4.081, "b": 13.257, "c": 6.187}, "sites": [["Ba", "4c", 0, 0.3977, 0.25], ["Zn", "4c", 0, 0.0932, 0.25], ["O", "4a", 0, 0, 0], ["Se", "4c", 0, 0.6934, 0.25]], "relaxed_in": "r²SCAN", "starting_structure": "a calculated one from the Open Quantum Materials Database"}, "ground_state": {"method": "r²SCAN", "program": "dft", "energy_above_hull_meV_per_atom": 25, "band_gap_eV": 2.41, "magnetic_order": "none"}, "notes_on_the_results": {"notes": ["The gap with spin–orbit coupling is HSE06's, less the 0.03 eV that the coupling takes from the gap in r²SCAN on this structure.", "The remaining notes are on the crystal's structure and ground state.", "The crystal's relaxation began in space group Pnma with 16 atoms in the primitive cell, and ended within 0.03 Å of the higher symmetry of space group Cmcm."]}, "run_times": {"this_property": ["HSE06 single point (8 atoms, 72 k-points): 13 s on 16 vCPUs (AMD EPYC).", "r²SCAN+SOC single point with band energies (8 atoms, 72 k-points, with a search for the band edges over many further k-points): 10 s on 16 vCPUs (AMD EPYC).", "Together these used 6.1 vCPU-minutes.", "Of these, the runs added for a study of the band edges with spin–orbit coupling (methods run: r²SCAN+SOC) used 2.7 vCPU-minutes.", "A calculation may also rest on runs that weren't added for it."]}}